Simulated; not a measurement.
{"formula": "Li2ScAlS4", "space_group": "Imma", "property": "relaxed structure and formation energy", "method": {"name": "r²SCAN", "program": "dft", "known_error": "On compounds other than oxides and halides in our tests, it missed measured formation enthalpies by 0.06 eV per atom and volumes by 1.6% on average. Its competing phases and elements may have used any of our builds. Put on one zero, their energies agreed within 0.13 meV per atom in nine of ten, but about one magnetic run in fifty ended in another state."}, "notes": ["A learned potential took the relaxation's first steps, and DFT finished it. No distortion of lower symmetry was looked for, except any that an order of spins or orbitals brings, so the crystal may be unstable against one.", "The hull is built from a list of measured and predicted phases of these elements, in the same method. Most of those were relaxed by a learned potential and then loosely by DFT, which in a few left the potential's cell as it was.", "In our tests the cohesive energies of 22 transition metals missed by 0.4 eV per atom on average, and a compound carries its elements' errors in proportion.", "A label such as Li1 counts that element's sites, in the structure's order.", "The formation energy is relative to bcc Li, hcp Sc (ferromagnetic in r²SCAN, unlike the real metal; the moments lower that metal by about 40 meV per Sc atom), fcc Al and orthorhombic S₈.", "Our list of phases has no other structure of this formula, so none was compared.", "The gap in r²SCAN is typically 20 to 30% too narrow, by our tests."], "values": {"formation_energy_eV_per_atom": -1.684, "energy_above_hull_meV_per_atom": 65, "cohesive_energy_eV_per_atom": 4.51, "band_gap_eV": 2.15, "gap_is_direct": true, "least_direct_gap_eV": 2.15, "density_g_per_cm3": 2.64, "volume_Å3_per_atom": 16.85, "magnetic_order": "none", "dimensions_of_bonding": 3, "is_polar": false, "nearest_neighbours_Å": {"Al–S": 2.45, "Sc–S": 2.56, "Li–S": 2.57}, "neighbours": {"Li1": "6 S at 2.57 Å [LiS₆ octahedron, angles 85 to 95°]", "Li2": "6 S (2 at 2.66 and 4 at 2.68 Å) [LiS₆ octahedron, angles 84 to 96°]", "Sc": "6 S (4 at 2.56 and 2 at 2.57 Å) [ScS₆ octahedron, angles 85 to 95°]", "Al": "6 S (4 at 2.45 and 2 at 2.48 Å) [AlS₆ octahedron, angles 86 to 94°]", "S1": "2 Al at 2.45 Å, 3 Li (1 at 2.57 and 2 at 2.68 Å) and 1 Sc at 2.57 Å", "S2": "1 Al at 2.48 Å, 2 Sc at 2.56 Å and 3 Li (2 at 2.57 and 1 at 2.66 Å)"}, "shortest_distances_of_other_pairs_Å": {"Li–Li": 3.57, "Li–Sc": 3.57, "Al–Al": 3.57, "Li–Al": 3.63, "Sc–Al": 3.63, "Sc–Sc": 3.67}, "lowest_mixture_of_other_formulas": [{"formula": "LiAlS2", "space_group": "Pna2_1", "share_of_atoms": 0.5, "formation_energy_eV_per_atom": -1.475, "structure_is_from": "the Materials Project"}, {"formula": "LiScS2", "space_group": "R-3m", "share_of_atoms": 0.5, "formation_energy_eV_per_atom": -2.023, "structure_is_from": "the Materials Project"}], "energy_above_that_mixture_meV_per_atom": 65}, "structure": {"cell": {"a": 7.146, "b": 7.343, "c": 10.272}, "sites": [["Li", "4a", 0, 0, 0], ["Li", "4c", 0.25, 0.25, 0.25], ["Sc", "4b", 0, 0, 0.5], ["Al", "4d", 0.25, 0.25, 0.75], ["S", "8h", 0, 0.0223, 0.75], ["S", "8i", 0.2489, 0.25, 0.5088]], "relaxed_in": "r²SCAN", "before_relaxation": {"source": "a calculated one from the Alexandria database", "space_group": "Imma", "cell": {"a": 7.163, "b": 7.364, "c": 10.31}, "sites": [["Li", "4a", 0, 0, 0], ["Li", "4c", 0.25, 0.25, 0.25], ["Sc", "4b", 0, 0, 0.5], ["Al", "4d", 0.25, 0.25, 0.75], ["S", "8h", 0, 0.0218, 0.7502], ["S", "8i", 0.2492, 0.25, 0.5085]]}}, "notes_on_the_results": {"notes": ["Through its 6 S, Li1 shares edges with 6 Li, 2 Sc and 4 Al, and corners with 6 Sc. Through its 6 S, Li2 shares edges with 6 Li, 4 Sc and 2 Al, and corners with 6 Al. Through its 6 S, Sc shares edges with 6 Li, 2 Sc and 4 Al, and corners with 6 Li. Through its 6 S, Al shares edges with 6 Li, 4 Sc and 2 Al, and corners with 6 Li.", "No moments survive from a start with parallel spins.", "The band gap is direct, at Γ. The valence bands are as high at a point near k = (0, 0.17, 0), to within 0.01 eV. Here k is in the reciprocal axes of the conventional cell."]}, "run_times": {"relaxation_and_ground_state": ["The learned potential PET-MAD, first guess at the structure, which DFT may not use (16 atoms): 12 s on 4 vCPUs (Intel Xeon).", "r²SCAN single point, 2 runs (16 atoms): 14 s (45 k-points, spin-polarised) and 14 s (144 k-points) on 4 vCPUs (Intel Xeon).", "r²SCAN relaxation (16 atoms, 45 k-points, 5 steps): 19 s on 4 vCPUs (Intel Xeon).", "r²SCAN single point with band energies (16 atoms, 45 k-points, bands at 54 k-points): 5 s on 16 vCPUs (Intel Xeon).", "r²SCAN single point with band energies, 3 runs (16 atoms, 45 k-points): from 8 s to 10 s (both of those: bands at 7 k-points) on 4 vCPUs (Intel Xeon), summing to 28 s.", "Together these used 7.1 vCPU-minutes."]}}